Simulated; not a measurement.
{"formula": "AgGaSnSe4", "space_group": "I-4", "property": "effective masses", "method": {"name": "r²SCAN+rVV10 without spin–orbit coupling or phonons, as the bare bands' conductivity masses, averaged over each edge's carriers at 300 K", "program": "The DFT code and BoltzTraP2 26.3.1", "known_error": "In our tests against HSE06 with spin–orbit coupling, r²SCAN's mean masses were 8% off for the electrons of 12 semiconductors and 13% off for the holes of nine, which were mostly too light."}, "notes": ["A carrier's mass is the harmonic mean over directions.", "The distance to the next band is the least at one k-point, among the states within 0.1 eV of the edge.", "Spin–orbit coupling on its heavy atoms can change the masses markedly.", "Spin–orbit coupling splits a degenerate valence top, and can make the holes' density-of-states mass lighter.", "The remaining notes are on the crystal's structure and ground state.", "r²SCAN+rVV10 puts Cu's and Ag's filled d levels too high, so such a compound's gap is typically 0.6 to 1.1 eV too narrow, and can close."], "values": {"electron_mass_mₑ": 0.18, "electron_masses_by_direction_mₑ": {"in the ab plane": 0.16, "along c": 0.25}, "electron_density_of_states_mass_mₑ": 0.17, "effective_density_of_conduction_states_at_300_K_per_cm3": 1.8e+18, "conduction_bottom_at": "Γ", "distance_to_the_next_conduction_band_eV": 1.66, "hole_mass_mₑ": 0.78, "hole_masses_by_direction_mₑ": {"in the ab plane": 0.73, "along c": 0.89}, "hole_density_of_states_mass_mₑ": 1.5, "effective_density_of_valence_states_at_300_K_per_cm3": 4.7e+19, "valence_top_at": "Γ", "distance_to_the_next_valence_band_eV": 0.0}, "structure": {"cell": {"a": 5.878, "c": 10.817}, "sites": [["Ag", "2a", 0, 0, 0], ["Ga", "2c", 0, 0.5, 0.25], ["Sn", "2b", 0, 0, 0.5], ["Se", "8g", 0.2379, 0.2498, 0.6432]], "relaxed_in": "r²SCAN+rVV10", "starting_structure": "a calculated one from the Materials Project"}, "ground_state": {"method": "r²SCAN+rVV10", "program": "dft", "energy_above_hull_meV_per_atom": 11, "magnetic_order": "none"}, "notes_on_the_results": {"notes": ["Two bands meet at the valence top."]}, "run_times": {"this_property": ["r²SCAN+rVV10 single point with band energies (7 atoms, 4×4×4 k-mesh, bands at 48 k-points): 17 s on 4 vCPUs (AMD EPYC).", "r²SCAN+rVV10 single point with band energies, 5 runs (7 atoms, 4×4×4 k-mesh): from 9 s (bands at 159 k-points) to 18 s (bands at 320 k-points) on 16 vCPUs (AMD EPYC), summing to 71 s.", "BoltzTraP2, band interpolation and Boltzmann transport (7 atoms, 4 bands, 731 irreducible k-points): 26 s on 4 vCPUs (AMD EPYC).", "Together these used 22 vCPU-minutes."]}}